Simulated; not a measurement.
{"formula": "Sc7AsS5", "space_group": "Cmcm", "property": "magnetic ground state among collinear orders", "method": {"name": "r²SCAN", "program": "dft", "known_error": "On metals with no moment on V to Ni or in an f shell in our tests, it told rightly whether a magnet has a net moment or is an antiferromagnet in 4 of 7, gave moments to 7 of 18 that have no magnetic order, and made weak magnets' moments several times too large. Its competing phases and elements may have used one too. Put on one zero, their energies agreed within 0.13 meV per atom in nine of ten, but about one magnetic run in fifty ended in another state."}, "notes": ["The moments are spins alone, and a site's is that within a sphere whose radius is about 0.4 of its atom's shortest bond.", "A label such as Sc2 counts that element's sites, in the structure's order.", "The polarisation is averaged over about 0.1 eV."], "caution": "Some of these results are doubtful; see the notes after them.", "structure": {"cell": {"a": 3.677, "b": 12.081, "c": 21.569}, "sites": [["Sc", "4c", 0, 0.4693, 0.25], ["Sc", "8f", 0, 0.0937, 0.6166], ["Sc", "8f", 0, 0.1853, 0.1782], ["Sc", "8f", 0, 0.3609, 0.5377], ["As", "4c", 0, 0.8072, 0.25], ["S", "4a", 0, 0, 0], ["S", "8f", 0, 0.2764, 0.0725], ["S", "8f", 0, 0.4511, 0.6436]], "relaxed_in": "r²SCAN", "starting_structure": "a calculated one from the Alexandria database"}, "values": {"magnetic_order": "ferromagnetic", "kind_of_order_is_decided_in_this_method": false, "net_moment_μB_per_formula_unit": 0.65, "magnetisation_T": 0.032, "site_moments_μB": {"Sc2": 0.05, "Sc3": 0.1}, "spin_polarisation_at_fermi_level_percent": 1, "list_of_orders": [{"order": "parallel spins", "energy_meV_per_magnetic_atom": 0}, {"order": "no moments", "energy_meV_per_magnetic_atom": 7.5}]}, "ground_state": {"method": "r²SCAN", "program": "dft", "energy_above_hull_meV_per_atom": 9}, "notes_on_the_results": {"notes": ["By their coarse meshes of k-points, the list's energies can be several meV off.", "The magnetic order is undecided, since a rougher run with opposed spins, which are slight within the atomic spheres, ended near or below parallel spins and wasn't followed up. The values are for the lowest of the other states. DFT often gives a metal weak moments that the real one lacks, so this one's may not be real.", "No state is clearly lower than this one, of those found from eight collinear starts. The list's distances and energies, per magnetic atom, are from rougher runs with fewer k-points, on the structure relaxed from parallel spins. With the two compared states relaxed and with the full k-points, the best other state lies 6.6 meV per magnetic atom higher. One rougher run, whose opposed spins are slight within the atomic spheres, ended 2.9 meV per magnetic atom above parallel spins, and isn't counted among the other states. So their lead may be smaller. The atoms that count as magnetic here are 2/7 of the Sc."]}}